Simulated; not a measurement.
{"formula": "KAl3(SO4)2(OH)6", "space_group": "R-3m", "property": "the elastic constants, and the bulk, shear and Young's moduli", "method": {"name": "small strains, starting from the crystal as relaxed in revPBE+D3", "program": "our DFT code", "run_in": "revPBE+D3", "as_run": ["Our DFT code strained the relaxed crystal, in revPBE+D3."], "by_quantity": ["bulk modulus: revPBE+D3, Hill's mean"], "in_general": "The cell is strained slightly along each independent direction, its atoms are relaxed, and the elastic constants are read from the stresses, in the ground state's own method and magnetic order. The moduli are Hill's means for a dense polycrystal at 0 K. They say how a perfect crystal gives at first, and nothing of when it yields or breaks. Our DFT code, VASP or ABINIT gives the forces and stresses, and our own scripts fit the constants to them. Outside our DFT code they also relax the atoms, and they correct VASP's stress for its cutoff."}, "notes": ["Our DFT code strained the relaxed crystal, in revPBE+D3."], "structure": {"cell": {"a": 7.028, "c": 17.173}, "sites": [["K", "3a", 0, 0, 0], ["Al", "9d", 0.5, 0, 0.5], ["H", "18h", 0.136, 0.864, 0.5535], ["S", "6c", 0, 0, 0.3057], ["O", "6c", 0, 0, 0.3917], ["O", "18h", 0.116, 0.884, 0.7239], ["O", "18h", 0.1265, 0.8735, 0.14]], "relaxed_in": "revPBE+D3", "starting_structure": "a measured one from the Crystallography Open Database"}, "values": {"bulk_modulus_in_GPa": 62, "shear_modulus_in_GPa": 52, "Young's_modulus_in_GPa": 122}, "notes_on_the_results": {"notes": ["Elastic constants in GPa (atoms relaxed under strains of about 1%, x along a and y in the plane of a and b): C₁₁ = 182, C₁₂ = 44.8, C₁₃ = 24.4, C₃₃ = 70.0, C₄₄ = 46.5, C₁₄ = 5.2.", "A polycrystal, by Hill's mean: bulk modulus 61.8 GPa, shear modulus 52.3 GPa, Young's modulus 122 GPa, Poisson's ratio 0.17."]}, "run_times": {"this_calculation": ["Our DFT code, revPBE+D3 relaxation in a fixed cell for the elastic constants, 4 runs (26 atoms, 4×4×4 k-mesh): from 8 s (5 steps) to 11 s (6 steps) on 16 vCPUs, summing to 37 s.", "Our DFT code, revPBE+D3 relaxation in a fixed cell for the elastic constants (26 atoms, 4×4×4 k-mesh, 2 steps): 8 s on 4 vCPUs (AMD EPYC).", "Together these used 10 vCPU-minutes."]}}